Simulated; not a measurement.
{"formula": "SnVO2", "space_group": "C2/m", "property": "Mössbauer parameters", "of": {"nucleus": "119Sn"}, "method": {"name": "r²SCAN", "program": "dft", "known_error": "In our tests its isomer shifts missed 27 measured ones by 0.12 mm/s on average, and its splittings were typically a quarter off, and too large for tin(II)."}, "notes": ["The parameters are for atoms at rest. They are calculated without the U, on the structure and in the magnetic order that r²SCAN+U gave. The splitting has the sign of eQVzz, for the excited nucleus's tabulated quadrupole moment Q of −132 mb (Stone, IAEA, INDC(NDS)-0833, 2021).", "The hyperfine field rests on the calculated magnetic order, leaves out its orbital and dipolar parts, and isn't given as a value. At Sb in Pd₂MnSb it was 15% too large (Phys. Rev. C 13, OSTI 7362589).", "The isomer shift is against CaSnO₃ or SnO₂, from the density at the nucleus by a straight line that is fitted to measured shifts. How well it ranks similar crystals hasn't been tested.", "Spin–orbit coupling is left out, which can move the gradients at and beside Sn. In our tests it moved some heavy elements' by next to nothing, and Bi's in Bi₂Se₃ by over half.", "The gradients are those of the magnetic state, whose order, uneven filling of the orbitals or slight distortion can give a site a gradient or an asymmetry that the structure's symmetry forbids.", "The remaining notes are on the crystal's structure and ground state.", "r²SCAN+U can choose the wrong magnetic order, or give one to a crystal that really has none.", "With a U, an order of the d orbitals can distort a crystal far more than it really does."], "caution": "The crystal's structure or ground state is in some doubt; see the notes after the results.", "structure": {"cell": {"a": 5.453, "b": 3.03, "c": 6.817, "beta": 104.52}, "sites": [["Sn", "2a", 0, 0, 0], ["V", "2d", 0, 0.5, 0.5], ["O", "4i", 0.1127, 0, 0.3468]], "relaxed_in": "r²SCAN+U (U = 1 eV on V)", "starting_structure": "a calculated one from the Alexandria database"}, "values": {"sites": {"Sn": {"isomer_shift_mm_per_s": 2.73, "quadrupole_splitting_mm_per_s": -1.56, "Vzz_1e21_V_per_m2": 18.8, "asymmetry": 0.13, "Vzz_axis": "towards a neighbouring O", "contact_hyperfine_field_T": null}}}, "ground_state": {"method": "r²SCAN+U", "program": "dft", "energy_above_hull_meV_per_atom": 110, "magnetic_order": "antiferromagnetic", "kind_of_order_is_decided_in_this_method": false}, "notes_on_the_results": {"notes": ["At Sn the calculation gives a contact hyperfine field of size 1.2 T.", "By Löwdin's projections, Sn's valence shell holds 1.51 s and 2.00 p electrons, of which the p orbital along the axis of Vzz holds 0.44 electrons, and the two across it 0.78 each on average. These counts move charge from anions to cations, so they compare only between sites with like neighbours, and to about 0.03 electron. They can explain a change of tens of percent in a gradient, but no smaller one. In a few test crystals an s electron was worth about +3.6 mm/s of shift, and a p electron −0.4.", "The remaining notes are on the crystal's structure and ground state.", "The crystal's relaxation began in space group R-3m with 4 atoms in the primitive cell, and didn't keep that symmetry.", "The magnetic order is undecided, since the lowest states are too close to rank with confidence.", "The electrons with a U may settle in several states, and this is the lowest that a search found in this cell.", "The crystal comes out as a metal with its U, which suits insulators: a U favours moments, and an order of charges or orbitals that would open a gap can be missed."]}, "run_times": {"this_property": ["r²SCAN single point (8 atoms, 80 k-points, spin-polarised): 8 s on 4 vCPUs (AMD EPYC).", "r²SCAN single point, 2 runs (8 atoms, 800 k-points, spin-polarised): 19 to 29 s each on 16 vCPUs (AMD EPYC).", "r²SCAN single point with electric field gradients, 2 runs (8 atoms, spin-polarised): 28 s (1,690 k-points) and 2.0 min (3,564 k-points) on 16 vCPUs (AMD EPYC).", "Together these used 52 vCPU-minutes."]}}